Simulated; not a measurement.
{"formula": "BaHo2CuO5", "space_group": "Pnma", "property": "relaxed structure and formation energy", "method": {"name": "r²SCAN", "program": "our DFT code", "known_error": "On compounds of trivalent lanthanides with 4f in the core in our tests, it missed measured volumes by 1.5% and five formation enthalpies by 0.1 eV per atom on average. Its competing phases and elements may have used any of our builds. Put on one zero, their energies agreed within 0.13 meV per atom in nine of ten, but about one magnetic run in fifty ended in another state."}, "notes": ["A learned potential took the relaxation's first steps, and DFT finished it. No distortion of lower symmetry was looked for, except any that an order of spins or orbitals brings, so the crystal may be unstable against one.", "The hull is built from a list of measured and predicted phases of these elements, in the same method. Most of those were relaxed by a learned potential and then loosely by DFT, which in a few left the potential's cell as it was.", "A label such as Ho1 counts that element's sites, in the structure's order.", "The formation energy is relative to bcc Ba, hcp Ho (taken without spin, though weak 5d moments would lower that metal by about 20 meV per atom in r²SCAN with 4f frozen), fcc Cu and O₂ molecules.", "Our list of phases has no other structure of this formula, so none was compared.", "Ho is calculated as trivalent, with its 4f electrons held in the core, so their moment and levels are left out. Its PAW file is pslibrary's, regenerated with an added f projector that was set by agreement with VASP.", "Holding 4f in the core leaves false steps in formation energy from one lanthanide to the next. In our tests against measurement, and relative to La₂O₃, the sesquioxides in plain r²SCAN are bound too weakly by 0.4 eV for each Pr, 0.25 for Nd and 0.1 for Sm, and too strongly by up to 0.1 for Tb to Er and 0.2 for Tm. Gd's and Lu's, with 4f in the valence, are 0.15 and 0.2 too weak on that scale. The steps are smaller in alloys. The energy above the hull mostly cancels these steps. r²SCAN binds monovalent Cu in oxides too weakly against divalent Cu and the metal, by about 0.1 eV for each Cu atom in our test against measurement. So it makes Cu₂O unstable against CuO and Cu, though the real one is stable. A frozen 4f shell overstates the lanthanides' contraction. In our r²SCAN tests against measured cells, insulators' volumes were typically 2% too large with Pr or Nd and 1 to 2% too small with Dy to Tm, against 0.5% too large with Y, La or Lu.", "Its gap is called direct or indirect in the zone of the magnetic cell, which is twice as large as the crystal's primitive cell and folds its bands.", "r²SCAN can choose the wrong magnetic order, or give one to a crystal that really has none."], "caution": "Some of these results are doubtful; see the notes after them.", "structure": {"cell": {"a": 12.1, "b": 5.634, "c": 7.106}, "sites": [["Ba", "4c", 0.0951, 0.25, 0.0695], ["Ho", "4c", 0.2121, 0.25, 0.6152], ["Ho", "4c", 0.4258, 0.25, 0.8973], ["Cu", "4c", 0.3392, 0.25, 0.2839], ["O", "4c", 0.3994, 0.25, 0.5827], ["O", "8d", 0.0676, 0.5062, 0.6638], ["O", "8d", 0.2277, 0.0041, 0.3561]], "relaxed_in": "r²SCAN", "before_relaxation": {"source": "a measured one from the Crystallography Open Database", "space_group": "Pnma", "cell": {"a": 12.182, "b": 5.663, "c": 7.134}, "sites": [["Ba", "4c", 0.0952, 0.25, 0.0696], ["Ho", "4c", 0.2116, 0.25, 0.6162], ["Ho", "4c", 0.426, 0.25, 0.8957], ["Cu", "4c", 0.3405, 0.25, 0.287], ["O", "4c", 0.3996, 0.25, 0.5806], ["O", "8d", 0.0672, 0.5073, 0.666], ["O", "8d", 0.2278, 0.004, 0.3562]]}}, "values": {"formation_energy_eV_per_atom": -3.037, "energy_above_hull_meV_per_atom": 0, "band_gap_eV": 1.59, "gap_is_direct": true, "least_direct_gap_eV": 1.59, "density_g_per_cm3": 8.37, "volume_Å3_per_atom": 13.46, "magnetic_order_without_4f_moments": "antiferromagnetic", "kind_of_order_is_decided_in_this_method": true, "net_moment_without_4f_moments_μB_per_formula_unit": 0.0, "dimensions_of_bonding": 3, "is_polar": false, "nearest_neighbours_Å": {"Cu–O": 1.97, "Ho–O": 2.26, "Ba–O": 2.6}, "neighbours": {"Ba": "11 O at 2.60 to 3.24 Å", "Ho1": "7 O at 2.28 to 2.35 Å", "Ho2": "7 O at 2.26 to 2.36 Å and 1 Cu at 2.94 Å", "Cu": "5 O (2 at 1.97, 2 at 2.00 and 1 at 2.24 Å) and 2 Ho at 2.81 and 2.94 Å [CuO₅ square pyramid]", "O1": "1 Cu at 2.24 Å, 2 Ho at 2.26 and 2.28 Å and 3 Ba (1 at 2.60 and 2 at 2.82 Å)", "O2 and O3": "1 Cu at 1.97 to 2.00 Å, 3 Ho at 2.28 to 2.36 Å and 2 Ba at 2.94 to 3.24 Å"}, "shortest_distances_of_other_pairs_Å": {"Ba–Cu": 3.27, "Ho–Ho": 3.27, "Ba–Ho": 3.52, "Ba–Ba": 3.77}, "lowest_mixture_of_other_formulas": [{"formula": "Ho2O3", "space_group": "Ia-3", "share_of_atoms": 0.463, "formation_energy_eV_per_atom": -3.946, "structure_is_from": "the Materials Project"}, {"formula": "Ba4HoCu3O9", "space_group": "Pm-3n", "share_of_atoms": 0.315, "formation_energy_eV_per_atom": -2.287, "structure_is_from": "the Materials Project"}, {"formula": "Ba2HoCu3O6", "space_group": "P4/mmm", "share_of_atoms": 0.222, "formation_energy_eV_per_atom": -2.147, "structure_is_from": "the Materials Project"}], "energy_above_that_mixture_meV_per_atom": -13}, "measured": ["Measured at an unlisted temperature: a = 12.182 Å, b = 5.663 Å and c = 7.134 Å (Salinas-Sanchez et al., Journal of Solid State Chemistry, 1992; COD 1006052). The relaxed volume is 1.6% smaller. In the measured cell, the relaxed fractional coordinates put every atom within 0.03 Å of its measured place.", "Measured: volume 13.67 Å³/atom (diffraction)."], "notes_on_the_results": {"notes": ["Through its 11 O, Ba shares faces with 2 Ba, 6 Ho and 3 Cu, edges with 3 Ho and 1 Cu, and corners with 6 Ba and 5 Ho. Through its 7 O, Ho1 shares faces with 3 Ba, 1 Ho and 1 Cu, edges with 1 Ba, 3 Ho and 2 Cu, and corners with 3 Ba and 4 Ho. Through its 7 O, Ho2 shares faces with 3 Ba and 1 Ho, edges with 2 Ba, 5 Ho and 1 Cu, and corners with 2 Ba and 5 Cu. Through its 5 O, Cu shares faces with 3 Ba and 1 Ho, edges with 1 Ba and 3 Ho, and corners with 5 Ho.", "The relaxed crystal is itself among the listed phases, one from the Materials Project, and the Materials Project or the COD lists a sample in its space group.", "Without a U, the gap in r²SCAN of a compound with moments on an open d shell can be several times too narrow."]}, "run_times": {"relaxation_and_ground_state": ["The learned potential PET-OMat, first guess at the structure, which DFT may not use (36 atoms): 11 s on 4 vCPUs (AMD EPYC).", "Our DFT code, r²SCAN single point, 5 runs (spin-polarised): from 10 s (36 atoms, 24 k-points) to 65 s (72 atoms, 48 k-points) on 16 vCPUs, summing to 3.3 min.", "Our DFT code, r²SCAN relaxation (36 atoms, 40 k-points, spin-polarised, 5 steps): 33 s on 16 vCPUs (AMD EPYC).", "Our DFT code, r²SCAN single point (36 atoms, 40 k-points, light settings): 22 s on 4 vCPUs (AMD EPYC).", "Our DFT code, r²SCAN single point, 15 runs (spin-polarised, light settings): from 19 s (36 atoms, 48 k-points) to 68 s (72 atoms, 24 k-points) on 16 vCPUs (AMD EPYC), summing to 8.6 min.", "Our DFT code, r²SCAN single point with band energies, 3 runs (72 atoms, 48 k-points, spin-polarised): from 1.8 min (bands at 23 k-points) to 3.3 min (bands at 55 k-points) on 16 vCPUs (Intel Xeon), summing to 7.7 min.", "Together these used 5.4 vCPU-hours."]}}